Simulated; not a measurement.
{"series": "A metal's adatom takes a ligand from the terrace and desorbs (the metal and its face: Ru on Ru(0001); the atoms of that element that it already has: 0; its other ligands, which are O atoms: 2; the atoms of that element on the cell's terrace: 1)", "what_changes": "the element that it takes", "about": "These values are gathered from the members' own records, and the series may have further members that aren't given here. A pair of members is compared in the methods that have both. The methods disagree on it if two put it in opposite orders, each by more than any stated margin, and it's otherwise too close to tell if one is within that margin. Signs are counted likewise. A percentage is null where the mean size is within the margin. Agreement between methods doesn't show that they're right.", "quantities": [{"quantity": "the barrier to the ligand's uptake, from the lowest earlier minimum, in eV", "methods_and_checks": ["Plane-wave PAW DFT on slabs in the DFT code, with no zero-point terms. A learned potential proposed the structures, r²SCAN+rVV10 converged them, and any other method is a single point on those. This sort of step hasn't been checked against measurements. In a related check of 14 measured bonds of H, O, Cl and I atoms to metals, r²SCAN+rVV10 overbound by a mean 12% (28% in the four with a halogen), where RPBE erred by 5%. RPBE has no dispersion term, so can put a state that dispersion binds, as it does a large adsorbed molecule, far too high. The methods' agreement is therefore also counted without it. Each member's path starts from just one arrangement. So a difference of several tenths of an eV, or as much as a barrier itself, may only reflect the side from which the ligand comes, or a missed path."], "members": [{"member": "F", "note": "Its own record lists a doubt. The barrier counts from before a move of 5.4 Å to the path's start, whose own saddle wasn't located. ", "r²SCAN+rVV10": 0.57, "rev-vdW-DF2": 0.53, "RPBE": 0.45}, {"member": "Cl", "note": "Its own record lists a doubt. It counts from a form of the surface 0.11 eV below the prepared one. The barrier counts from before a move of 2.7 Å to the path's start, whose own saddle wasn't located. Its path ends 0.32 eV above the lowest adsorbed product found. ", "r²SCAN+rVV10": 1.16, "rev-vdW-DF2": 1.13}]}, {"quantity": "the reaction energy of the ligand's uptake, to the lowest adsorbed product found, in eV", "methods_and_checks": ["Plane-wave PAW DFT on slabs in the DFT code, with no zero-point terms. A learned potential proposed the structures, r²SCAN+rVV10 converged them, and any other method is a single point on those. This sort of step hasn't been checked against measurements. In a related check of 14 measured bonds of H, O, Cl and I atoms to metals, r²SCAN+rVV10 overbound by a mean 12% (28% in the four with a halogen), where RPBE erred by 5%. RPBE has no dispersion term, so can put a state that dispersion binds, as it does a large adsorbed molecule, far too high. The methods' agreement is therefore also counted without it."], "members": [{"member": "F", "note": "Its own record lists a doubt.", "r²SCAN+rVV10": -0.1, "rev-vdW-DF2": -0.2, "RPBE": -0.4}, {"member": "Cl", "note": "Its own record lists a doubt. It counts from a form of the surface 0.11 eV below the prepared one.", "r²SCAN+rVV10": 0.74, "rev-vdW-DF2": 0.64}]}, {"quantity": "the desorption energy of the lowest adsorbed product found, in eV", "methods_and_checks": ["Plane-wave PAW DFT on slabs in the DFT code, with no zero-point terms. A learned potential proposed the structures, r²SCAN+rVV10 converged them, and any other method is a single point on those. This sort of step hasn't been checked against measurements. In a related check of 14 measured bonds of H, O, Cl and I atoms to metals, r²SCAN+rVV10 overbound by a mean 12% (28% in the four with a halogen), where RPBE erred by 5%. RPBE has no dispersion term, so can put a state that dispersion binds, as it does a large adsorbed molecule, far too high. The methods' agreement is therefore also counted without it."], "members": [{"member": "F", "note": "Its own record lists a doubt.", "r²SCAN+rVV10": 5.08, "rev-vdW-DF2": 4.65, "RPBE": 3.18}, {"member": "Cl", "note": "Its own record lists a doubt.", "r²SCAN+rVV10": 5.0, "rev-vdW-DF2": 4.56, "RPBE": 3.04}], "agreement": {"margin": 0.03, "all methods but RPBE": {"on_each_member's_sign": {"agree": 2, "disagree": 0}, "on_each_pair's_order": {"agree": 1, "disagree": 0}}, "all methods": {"on_each_member's_sign": {"agree": 2, "disagree": 0}, "on_each_pair's_order": {"agree": 1, "disagree": 0}}, "rev-vdW-DF2 against r²SCAN+rVV10": {"on_each_member's_sign": {"agree": 2, "disagree": 0}, "on_each_pair's_order": {"agree": 1, "disagree": 0}, "mean_difference": -0.435, "mean_absolute_difference_as_percent_of_the_mean_size": 8.6, "mean_absolute_difference_in_changes_between_members_as_percent_of_their_mean_size": 12.5}, "RPBE against r²SCAN+rVV10": {"on_each_member's_sign": {"agree": 2, "disagree": 0}, "on_each_pair's_order": {"agree": 1, "disagree": 0}, "mean_difference": -1.93, "mean_absolute_difference_as_percent_of_the_mean_size": 38.3, "mean_absolute_difference_in_changes_between_members_as_percent_of_their_mean_size": 75.0}}}, {"quantity": "the reaction energy, to the product in the gas, in eV", "methods_and_checks": ["Plane-wave PAW DFT on slabs in the DFT code, with no zero-point terms. A learned potential proposed the structures, r²SCAN+rVV10 converged them, and any other method is a single point on those. This sort of step hasn't been checked against measurements. In a related check of 14 measured bonds of H, O, Cl and I atoms to metals, r²SCAN+rVV10 overbound by a mean 12% (28% in the four with a halogen), where RPBE erred by 5%. RPBE has no dispersion term, so can put a state that dispersion binds, as it does a large adsorbed molecule, far too high. The methods' agreement is therefore also counted without it."], "members": [{"member": "F", "note": "Its own record lists a doubt.", "r²SCAN+rVV10": 4.99, "rev-vdW-DF2": 4.45, "RPBE": 2.79}, {"member": "Cl", "note": "Its own record lists a doubt. It counts from a form of the surface 0.11 eV below the prepared one.", "r²SCAN+rVV10": 5.74, "rev-vdW-DF2": 5.2, "RPBE": 3.35}], "agreement": {"margin": 0.03, "all methods but RPBE": {"on_each_member's_sign": {"agree": 2, "disagree": 0}, "on_each_pair's_order": {"agree": 1, "disagree": 0}}, "all methods": {"on_each_member's_sign": {"agree": 2, "disagree": 0}, "on_each_pair's_order": {"agree": 1, "disagree": 0}}, "rev-vdW-DF2 against r²SCAN+rVV10": {"on_each_member's_sign": {"agree": 2, "disagree": 0}, "on_each_pair's_order": {"agree": 1, "disagree": 0}, "mean_difference": -0.54, "mean_absolute_difference_as_percent_of_the_mean_size": 10.1, "mean_absolute_difference_in_changes_between_members_as_percent_of_their_mean_size": 0.0}, "RPBE against r²SCAN+rVV10": {"on_each_member's_sign": {"agree": 2, "disagree": 0}, "on_each_pair's_order": {"agree": 1, "disagree": 0}, "mean_difference": -2.29, "mean_absolute_difference_as_percent_of_the_mean_size": 42.8, "mean_absolute_difference_in_changes_between_members_as_percent_of_their_mean_size": 25.3}}}]}